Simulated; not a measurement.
{"formula": "Fr6NiSi2O8", "space_group": "P-1", "property": "band gap", "method": {"name": "HSE06, without phonons or spin–orbit coupling, but for the values that name the coupling", "program": "dft", "known_error": "In our tests on eight compounds of Cr, Fe, Co or Ni without moments, HSE06's gap was always wider than the measured one, by 0.5 to 2.3 eV, about as much as it lay above plain r²SCAN's."}, "notes": ["If this gap lies between the filled and the empty d levels of Ni, HSE06 may overstate it, since in pyrite it sets such levels over 1 eV farther apart than GW does (Zhang and Jiang, 2021, Front. Chem. 9, 747972).", "Coordinates of k are in the reciprocal axes of the conventional cell.", "The remaining notes are on the crystal's structure and ground state.", "Nearly all the compounds of Fr from which the hull is built are copies of like elements' compounds, so a missing competing phase is likelier than usual."], "structure": {"cell": {"a": 7.077, "b": 7.177, "c": 8.153, "alpha": 88.02, "beta": 88.52, "gamma": 69.51}, "sites": [["Fr", "2i", 0.2021, 0.203, 0.5098], ["Fr", "2i", 0.2765, 0.2837, 0.0187], ["Fr", "2i", 0.3418, 0.6675, 0.3297], ["Ni", "1a", 0, 0, 0], ["Si", "2i", 0.2187, 0.7675, 0.7803], ["O", "2i", 0.011, 0.9714, 0.7679], ["O", "2i", 0.1818, 0.574, 0.7096], ["O", "2i", 0.2286, 0.7609, 0.9851], ["O", "2i", 0.4147, 0.8012, 0.6943]], "relaxed_in": "r²SCAN+U (U = 2.4 eV on Ni)", "starting_structure": "a guess, made by putting other elements into another crystal's structure, with its cell estimated from like compounds, by learned potentials and a fit to DFT's volumes"}, "values": {"band_gap_eV": 3.54, "gap_type": "indirect", "valence_top_at": "zone-boundary point k = (0, 0, 0.5)", "conduction_bottom_at": "Γ", "least_direct_gap_eV": 3.59, "least_direct_gap_at": "Γ", "band_gap_with_spin_orbit_eV": 3.51}, "ground_state": {"method": "r²SCAN+U", "program": "dft", "energy_above_hull_meV_per_atom": 12, "band_gap_eV": 2.67, "band_gap_with_spin_orbit_eV": 2.67, "magnetic_order": "none"}, "notes_on_the_results": {"notes": ["The gap with spin–orbit coupling is HSE06's, less the 0.03 eV that the coupling takes from the gap in r²SCAN on this structure."]}, "run_times": {"this_property": ["HSE06 single point with band energies (17 atoms, 36 k-points, bands at 6 k-points): 35 s on 32 vCPUs (Intel Xeon).", "r²SCAN single point (17 atoms, 36 k-points): 59 s on 4 vCPUs (Intel Xeon).", "r²SCAN single point (17 atoms, 120 k-points): 40 s on 16 vCPUs (Intel Xeon).", "r²SCAN single point with band energies, 2 runs (17 atoms, 36 k-points): 34 s (bands at 66 k-points) and 47 s (bands at 106 k-points) on 16 vCPUs (Intel Xeon).", "r²SCAN+SOC single point with band energies (17 atoms, 36 k-points, with a search for the band edges over many further k-points): 32 min on 16 vCPUs (Intel Xeon).", "Together these used 9.3 vCPU-hours.", "Of these, the runs added for a hybrid functional (methods run: HSE06) used 19 vCPU-minutes.", "Of these, the runs added for a study of the band edges with spin–orbit coupling (methods run: r²SCAN, r²SCAN+SOC) used 9.0 vCPU-hours.", "A calculation may also rest on runs that weren't added for it."]}}